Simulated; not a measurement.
{"formula": "ScNi1.5Pd0.5Sn", "space_group": "Fm-3m", "property": "random alloy", "of": {"alloy": "Sc(Ni1-xPdx)2Sn", "x": 0.25}, "method": {"name": "r²SCAN on a special quasirandom cell of 64 atoms, at 0 K and without the entropy of mixing", "program": "The DFT code, and icet 4.0 for the arrangement", "known_error": "We have no test on such alloys, and in our tests on eight alloys of two metals, the mixing energy missed the measured or fitted one by 17 meV per atom on average, and by 48 in Cu–Au."}, "notes": ["Neither end member was found to have moments, and the cell was calculated without spin.", "The distances are means over each shared site's 8 nearest atoms.", "r²SCAN puts grey tin, the reference for Sn, about 0.1 eV per atom too far below white tin, the metal (against the real difference in Mehl et al., arXiv:2010.07168). So a metal's formation energy can be about 0.1 eV too high for each Sn atom, as our fit to measured intermetallics also finds, with a wide scatter. That changes its energy above the hull only where elemental Sn is a competing phase."], "structure": {"cell": {"a": 6.302}, "sites": [["Sc", "4a", 0, 0, 0], [{"Ni": 0.75, "Pd": 0.25}, "8c", 0.25, 0.25, 0.25], ["Sn", "4b", 0.5, 0.5, 0.5]], "relaxed_in": "r²SCAN", "starting_structure": "one between the relaxed ScNi2Sn and ScPd2Sn, both begun in the structure of ScNi2Sn, which is a measured one from the Crystallography Open Database"}, "values": {"mixing_energy_meV_per_atom": 16.5, "interaction_parameter_eV_per_shared_site": 0.176, "formation_energy_eV_per_atom": -0.606, "density_g_per_cm3": 8.09, "volume_Å3_per_atom": 15.64, "volume_above_vegards_law_percent": 0.5, "mean_nearest_neighbour_distances_Å": {"Sc–Ni": 2.72, "Sc–Pd": 2.76, "Ni–Sn": 2.71, "Pd–Sn": 2.78}}, "ground_state": {"method": "r²SCAN", "program": "dft", "energy_above_hull_meV_per_atom": 20}, "notes_on_the_results": {"notes": ["By a learned potential, ScPd2Sn would distort in this structure and gain 7 meV per atom. Its energy and volume leave that out, while the alloy's cell was free to distort, so the mixing energy may be too low, and the departure from Vegard's law may be the distortion's.", "Among measured and predicted phases the hull is of Sc3Ni4Sn3 (P3m1), ScNi4Sn (F-43m) and ScPd2Sn (Fm-3m), and lies 4 meV per atom below the end members in this structure, from which the mixing energy is taken.", "The mixing energy takes the end members on the cell's own k-points, and would be 16.6 meV per atom with them on their usual meshes. In our tests on small cells of metals, the k-points left errors of up to 4 meV per atom in the mixing energy.", "The structure is the supercell's average, in ScNi2Sn's symmetry, and the atoms lie up to 0.13 Å from its sites. A learned potential took the relaxation's first steps, and DFT finished it.", "The formation energy is relative to hcp Sc (ferromagnetic in r²SCAN, unlike the real metal; the moments lower that metal by about 40 meV per Sc atom), ferromagnetic fcc Ni, fcc Pd (ferromagnetic in r²SCAN, unlike the real metal; the moments lower that metal by about 10 meV per Pd atom) and grey Sn."]}, "run_times": {"this_property": ["r²SCAN single point, 10 runs: from 5 s (4 atoms, 5×5×5 k-mesh, spin-polarised) to 11 s (8 atoms, 256 k-points, spin-polarised, light settings) on 4 vCPUs (AMD EPYC), summing to 75 s.", "r²SCAN relaxation, 2 runs (4 atoms): 7 s (9×9×9 k-mesh, 5 steps) and 13 s (15×15×15 k-mesh, 4 steps) on 4 vCPUs (AMD EPYC).", "r²SCAN single point with band energies (4 atoms, 9×9×9 k-mesh, bands at 132 k-points): 6 s on 4 vCPUs (AMD EPYC).", "r²SCAN single point with density of states (4 atoms, 13×13×13 k-mesh): 6 s on 4 vCPUs (AMD EPYC).", "r²SCAN+SOC single point with density of states (4 atoms, 13×13×13 k-mesh): 11 s on 16 vCPUs (Intel Xeon).", "The learned potential PET-MAD, first guess at the structure, which DFT may not use (4 atoms): 9 s on 4 vCPUs (AMD EPYC).", "r²SCAN single point, 7 runs: from 2 s (4 atoms, 8×8×8 k-mesh, light settings) to 7 s (8 atoms, 256 k-points, spin-polarised, light settings) on 4 vCPUs (AMD EPYC), summing to 27 s.", "r²SCAN single point, 3 runs: from 8 s (4 atoms, 1,536 k-points) to 3.1 min (64 atoms, 96 k-points) on 16 vCPUs (AMD EPYC), summing to 3.4 min.", "r²SCAN relaxation, 2 runs (4 atoms): 4 s (8×8×8 k-mesh, 5 steps) and 8 s (15×15×15 k-mesh, 4 steps) on 4 vCPUs (AMD EPYC).", "r²SCAN relaxation (64 atoms, 48 k-points, 4 steps): 4.8 min on 16 vCPUs (Intel Xeon).", "r²SCAN single point with band energies (4 atoms, 9×9×9 k-mesh, bands at 108 k-points): 4 s on 4 vCPUs (AMD EPYC).", "The learned potential PET-MAD, relaxations of the shaken end members, with the choice of their supercell (64 atoms): 69 s on 4 vCPUs (AMD EPYC).", "icet and the learned potential PET-MAD, search for a special quasirandom structure, and its relaxation to start DFT from (64 atoms): 35 s on 4 vCPUs (AMD EPYC).", "Together these used 2.5 vCPU-hours.", "Of these, the runs added for a random alloy's supercell (methods run: r²SCAN, a learned potential) used 2.5 vCPU-hours.", "A calculation may also rest on runs that weren't added for it.", "Its runs, timed or not, include those on its pure end members."]}}